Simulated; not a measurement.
{"formula": "Sr3Pt2Al9", "space_group": "Immm", "property": "relaxed structure and formation energy", "method": {"name": "r²SCAN", "program": "dft", "known_error": "On alloys and other crystals with few anions or none in our tests, it missed measured formation enthalpies by 0.05 eV per atom and volumes by 1.5% on average. Its competing phases and elements may have used any of our builds. Put on one zero, their energies agreed within 0.13 meV per atom in nine of ten, but about one magnetic run in fifty ended in another state."}, "notes": ["A learned potential took the relaxation's first steps, and DFT finished it. No distortion of lower symmetry was looked for, except any that an order of spins or orbitals brings, so the crystal may be unstable against one.", "The values with spin–orbit coupling rest on a further run, with no atom moved. All the others leave it out.", "The hull is built from a list of measured and predicted phases of these elements, in the same method. Most of those were relaxed by a learned potential and then loosely by DFT, which in a few left the potential's cell as it was.", "In our tests the cohesive energies of 22 transition metals missed by 0.4 eV per atom on average, and a compound carries its elements' errors in proportion.", "The states at the Fermi level are averaged over about 0.1 eV.", "A label such as Sr1 counts that element's sites, in the structure's order.", "The formation energy is relative to fcc Sr (ferromagnetic in r²SCAN, unlike the real metal; the moments lower that metal by about 8 meV per Sr atom), fcc Pt and fcc Al.", "Our list of phases has no other structure of this formula, so none was compared."], "structure": {"cell": {"a": 4.402, "b": 10.526, "c": 12.777}, "sites": [["Sr", "2a", 0, 0, 0], ["Sr", "4i", 0, 0, 0.3141], ["Pt", "4h", 0, 0.2323, 0.5], ["Al", "2d", 0.5, 0, 0.5], ["Al", "8l", 0, 0.2845, 0.1129], ["Al", "8l", 0, 0.349, 0.3266]], "relaxed_in": "r²SCAN", "before_relaxation": {"source": "a calculated one from the Alexandria database", "space_group": "Immm", "cell": {"a": 4.419, "b": 10.506, "c": 12.835}, "sites": [["Sr", "2a", 0, 0, 0], ["Sr", "4i", 0, 0, 0.315], ["Pt", "4h", 0, 0.2327, 0.5], ["Al", "2d", 0.5, 0, 0.5], ["Al", "8l", 0, 0.284, 0.1147], ["Al", "8l", 0, 0.3539, 0.3279]]}}, "values": {"formation_energy_eV_per_atom": -0.532, "energy_above_hull_meV_per_atom": 122, "cohesive_energy_eV_per_atom": 4.04, "band_gap_eV": 0.0, "states_at_fermi_level_per_eV_per_atom": 0.39, "unenhanced_sommerfeld_coefficient_mJ_per_K2_per_mol_of_atoms": 0.93, "density_g_per_cm3": 5.03, "volume_Å3_per_atom": 21.15, "magnetic_order": "none", "formation_energy_with_spin_orbit_eV_per_atom": -0.525, "band_gap_with_spin_orbit_eV": 0.0, "states_at_fermi_level_with_spin_orbit_per_eV_per_atom": 0.39, "dimensions_of_bonding": 3, "is_polar": false, "nearest_neighbours_Å": {"Pt–Al": 2.53, "Al–Al": 2.69, "Sr–Al": 3.24}, "neighbours": {"Sr1": "12 Al (4 at 3.32 and 8 at 3.50 Å), 4 Pt at 3.58 Å and 2 Sr at 4.01 Å", "Sr2": "14 Al at 3.24 to 3.95 Å, 2 Pt at 3.41 Å and 1 Sr at 4.01 Å", "Pt": "8 Al (2 at 2.53, 4 at 2.64 and 2 at 3.29 Å) and 4 Sr (2 at 3.41 and 2 at 3.58 Å)", "Al1": "4 Al at 2.69 Å, 4 Sr at 3.24 Å and 4 Pt at 3.29 Å", "Al2": "2 Pt at 2.64 Å, 5 Al at 2.69 to 2.88 Å and 3 Sr (2 at 3.30 and 1 at 3.32 Å)", "Al3": "1 Pt at 2.53 Å, 4 Al (2 at 2.72, 1 at 2.81 and 1 at 3.18 Å) and 5 Sr (2 at 3.26, 2 at 3.50 and 1 at 3.68 Å) [2 more Al at 3.61 Å]"}, "lowest_mixture_of_other_formulas": [{"formula": "Sr2Pt3Al8", "space_group": "P4_2/nmc", "share_of_atoms": 0.619, "formation_energy_eV_per_atom": -0.875, "structure_is_from": "OQMD"}, {"formula": "SrAl2", "space_group": "Imma", "share_of_atoms": 0.321, "formation_energy_eV_per_atom": -0.3, "structure_is_from": "the Materials Project"}, {"formula": "SrAl4", "space_group": "I4/mmm", "share_of_atoms": 0.059, "formation_energy_eV_per_atom": -0.26, "structure_is_from": "the Materials Project"}], "energy_above_that_mixture_meV_per_atom": 122}, "notes_on_the_results": {"notes": ["No moments survive from a start with parallel spins."]}, "run_times": {"relaxation_and_ground_state": ["The learned potential PET-MAD, first guess at the structure, which DFT may not use (14 atoms): 11 s on 4 vCPUs (AMD EPYC).", "r²SCAN single point, 2 runs (14 atoms): 13 s (135 k-points, light settings) and 29 s (40 k-points, spin-polarised) on 4 vCPUs (Intel Xeon).", "r²SCAN single point, 2 runs (14 atoms): 10 s (135 k-points, spin-polarised, light settings) and 12 s (288 k-points) on 16 vCPUs (Intel Xeon).", "r²SCAN relaxation, 2 runs (14 atoms): 17 s (135 k-points, 7 steps) and 26 s (288 k-points, 5 steps) on 16 vCPUs (Intel Xeon).", "r²SCAN single point with band energies (14 atoms, 135 k-points, bands at 135 k-points): 11 s on 16 vCPUs (Intel Xeon).", "r²SCAN single point with density of states (14 atoms, 81 k-points, 648-point k-mesh for the density of states): 9 s on 16 vCPUs (Intel Xeon).", "r²SCAN+SOC single point with density of states (14 atoms, 81 k-points, 648-point k-mesh for the density of states): 68 s on 16 vCPUs (Intel Xeon).", "Together these used 44 vCPU-minutes."]}}